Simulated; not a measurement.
{"formula": "Zr4VRu5", "space_group": "P4/mmm", "property": "Mössbauer parameters", "of": {"nucleus": "99Ru"}, "method": {"name": "r²SCAN", "program": "dft", "known_error": "In our tests its isomer shifts missed 11 measured ones by 0.06 mm/s on average, of a range of 1.9."}, "notes": ["The parameters are for atoms at rest. Velocities are for the γ ray of 89.4 keV. The coupling is eQVzz, for the excited level's tabulated quadrupole moment Q of +231 mb (Stone, IAEA, INDC(NDS)-0833, 2021). A site's number counts its element's sites in the structure's order.", "The hyperfine field rests on the calculated magnetic order, leaves out its orbital and dipolar parts, which can be as large, and isn't given as a value. In our tests on two oxides, with parallel spins, it was 0.9 and 2.9 times the measured one.", "The isomer shift is against Ru metal, from the density at the nucleus by a straight line that is fitted to the measured shifts of 11 sites. Four of those are complex ions, which we calculated in salts of our own choice. We haven't compared this nucleus's calculated couplings with measured ones.", "The gradients are those of the magnetic state, whose order, uneven filling of the orbitals or slight distortion can give a site a gradient or an asymmetry that the structure's symmetry forbids.", "The remaining notes are on the crystal's structure and ground state.", "r²SCAN can give a metal moments that are too large, or that the real one lacks, and can choose the wrong order."], "structure": {"cell": {"a": 3.223, "c": 15.943}, "sites": [["Zr", "2g", 0, 0, 0.1906], ["Zr", "2g", 0, 0, 0.3969], ["V", "1a", 0, 0, 0], ["Ru", "1d", 0.5, 0.5, 0.5], ["Ru", "2h", 0.5, 0.5, 0.0888], ["Ru", "2h", 0.5, 0.5, 0.2943]], "relaxed_in": "r²SCAN", "starting_structure": "a guess, made by putting other elements into a known structure and scaling its cell"}, "values": {"sites": {"Ru1": {"isomer_shift_mm_per_s": -0.03, "quadrupole_coupling_mm_per_s": 0.13, "Vzz_1e21_V_per_m2": 1.7, "asymmetry": 0.17, "Vzz_axis": "along c", "contact_hyperfine_field_T": null}, "Ru2": {"isomer_shift_mm_per_s": -0.05, "quadrupole_coupling_mm_per_s": -0.53, "Vzz_1e21_V_per_m2": -6.8, "asymmetry": 0.03, "Vzz_axis": "along c (towards a neighbouring Ru)", "contact_hyperfine_field_T": null}, "Ru3": {"isomer_shift_mm_per_s": -0.03, "quadrupole_coupling_mm_per_s": 0.14, "Vzz_1e21_V_per_m2": 1.85, "asymmetry": 0.15, "Vzz_axis": "along c", "contact_hyperfine_field_T": null}}, "mean_isomer_shift_mm_per_s": -0.04}, "ground_state": {"method": "r²SCAN", "program": "dft", "energy_above_hull_meV_per_atom": 53, "magnetic_order": "antiferromagnetic"}, "notes_on_the_results": {"notes": ["At Ru1, a coarser mesh of k-points changes the quadrupole coupling by 0.01 mm/s.", "At Ru1 the calculation gives a contact hyperfine field of zero.", "At Ru2 the calculation gives a contact hyperfine field of zero.", "At Ru3 the calculation gives a contact hyperfine field of zero.", "By Löwdin's projections, Ru1's d orbitals hold 7.43 electrons, and dxy + dx²−y² − (dxz + dyz)/2 − dz² is +0.01, with z along the axis of Vzz; Ru2's d orbitals hold 7.43 electrons, and dxy + dx²−y² − (dxz + dyz)/2 − dz² is −0.11, with z along the axis of Vzz; Ru3's d orbitals hold 7.43 electrons, and dxy + dx²−y² − (dxz + dyz)/2 − dz² is +0.01, with z along the axis of Vzz. These counts move charge from anions to cations, so they compare only between sites with like neighbours, and to about 0.03 electron. A positive imbalance makes Vzz more positive, but uneven p orbitals, which aren't counted, often outweigh it."]}, "run_times": {"this_property": ["r²SCAN single point with electric field gradients, 2 runs (20 atoms, spin-polarised): 64 s (256 k-points) and 2.2 min (560 k-points) on 16 vCPUs (Intel Xeon).", "r²SCAN single point (20 atoms, 256 k-points, spin-polarised): 2.0 min on 16 vCPUs (Intel Xeon).", "Together these used 85 vCPU-minutes."]}}